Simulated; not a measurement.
{"formula": "Cs3Ca2PbF9", "space_group": "P-3m1", "property": "electric field gradients and quadrupole couplings", "method": {"name": "r²SCAN", "program": "dft", "known_error": "In our tests on 74 crystals, 83 quadrupole couplings of various elements lay typically 10% from the measured ones, and within 25% four times in five, though small ones can be far off."}, "notes": ["The gradients are for atoms at rest. Vzz is the tensor's principal value of largest size. A coupling is the size of eQVzz/h, for the isotope's tabulated quadrupole moment Q (Stone, IAEA, INDC(NDS)-0833, 2021). A site's number counts its element's sites in the structure's order.", "Spin–orbit coupling is left out, which can move the gradients at and beside Pb. In our tests it moved some heavy elements' by next to nothing, and Bi's in Bi₂Se₃ by over half.", "We haven't compared a gradient at Pb with measurement, so the known error doesn't cover it.", "The remaining notes are on the crystal's structure and ground state.", "Without spin–orbit coupling, the gap in r²SCAN of a halide of Tl or Pb is typically about 10% too narrow.", "With spin–orbit coupling a gap in r²SCAN is usually too narrow, so it needn't be nearer the real one than the gap without."], "values": {"sites": {"Cs1": {"Vzz_1e21_V_per_m2": 0.32, "asymmetry": 0.0, "isotope": "133Cs", "quadrupole_coupling_size_MHz": 0.026, "highest_NQR_line_MHz": 0.006}, "Cs2": {"Vzz_1e21_V_per_m2": 0.035, "asymmetry": 0.0, "isotope": "133Cs", "quadrupole_coupling_size_MHz": 0.0029, "highest_NQR_line_MHz": 0.0006}, "Ca": {"Vzz_1e21_V_per_m2": 0.185, "asymmetry": 0.0, "Vzz_axis": "along c", "isotope": "43Ca", "quadrupole_coupling_size_MHz": 0.182, "highest_NQR_line_MHz": 0.039}, "Pb": {"Vzz_1e21_V_per_m2": -1.65, "asymmetry": 0.0}, "F1": {"Vzz_1e21_V_per_m2": 1.02, "asymmetry": 0.04}, "F2": {"Vzz_1e21_V_per_m2": 2.47, "asymmetry": 0.02}}}, "structure": {"cell": {"a": 6.526, "c": 8.014}, "sites": [["Cs", "1a", 0, 0, 0], ["Cs", "2d", "1/3", "2/3", 0.334], ["Ca", "2d", "1/3", "2/3", 0.8445], ["Pb", "1b", 0, 0, 0.5], ["F", "3e", 0.5, 0, 0], ["F", "6i", 0.1738, 0.8262, 0.6781]], "relaxed_in": "r²SCAN", "starting_structure": "a calculated one from the Alexandria database"}, "ground_state": {"method": "r²SCAN", "program": "dft", "energy_above_hull_meV_per_atom": 5, "magnetic_order": "none"}, "run_times": {"this_property": ["r²SCAN single point with electric field gradients (15 atoms, 144 k-points): 27 s on 4 vCPUs (Intel Xeon)."]}}